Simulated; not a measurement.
{"formula": "Cu3GaAl2Se6", "space_group": "C2", "property": "electronic permittivity and Born charges", "method": {"name": "HSE06 perturbation theory, with the ions held, on the structure from r²SCAN", "program": "dft", "known_error": "In our tests of HSE06 on 19 crystals without moments, the electronic permittivity was typically 2% from the measured one, and at worst 35% too low."}, "notes": ["Those differ slightly, which adds to the error of any difference between the runs, and can by itself fail a check.", "The structure's stability wasn't tested in HSE06.", "The remaining notes are on the crystal's structure and ground state.", "r²SCAN puts Cu's and Ag's filled d levels too high, so such a compound's gap is typically 0.6 to 1.1 eV too narrow, and can close."], "caution": "Some of these results are doubtful; see the notes after them.", "structure": {"cell": {"a": 7.919, "b": 11.061, "c": 12.521, "beta": 108.43}, "sites": [["Cu", "2a", 0, 0, 0], ["Cu", "2b", 0, 0.2517, 0.5], ["Cu", "4c", 0.1665, 0.5008, 0.3336], ["Cu", "4c", 0.1666, 0.75, 0.8328], ["Ga", "4c", 0.1668, 0.2505, 0.8337], ["Al", "2a", 0, 0.5005, 0], ["Al", "2b", 0, 0.7507, 0.5], ["Al", "4c", 0.1669, 1.0006, 0.3334], ["Se", "4c", 0.0822, 0.6245, 0.1665], ["Se", "4c", 0.0814, 0.8758, 0.6656], ["Se", "4c", 0.0834, 0.3765, 0.6662], ["Se", "4c", 0.0845, 0.1244, 0.1669], ["Se", "4c", 0.25, 0.3762, 0.0013], ["Se", "4c", 0.2495, 0.626, 0.5011]], "relaxed_in": "r²SCAN", "starting_structure": "a guess, made by putting other elements into another crystal's structure, and relaxing or resizing it with learned potentials"}, "values": {"electronic_permittivity": null, "refractive_index": null, "principal_refractive_indices": null, "birefringence": null, "reflectance_below_the_gap": null, "electronic_polarisability_Å3_per_formula_unit": null, "electronic_permittivity_tensor": null, "born_charges_e": null}, "ground_state": {"method": "r²SCAN", "program": "dft", "energy_above_hull_meV_per_atom": 1, "magnetic_order": "none"}, "notes_on_the_results": {"notes": ["The numbers that follow are only as calculated, and are too unsure to count as results. The response to a field didn't converge with the k-points of our usual mesh, and no finer one was run.", "Electronic permittivity ε∞, with the ions held: 6.53 along b, and from 6.55 to 6.60 in the plane of a and c, with a mean of 6.56. Well below the gap and above the vibrations, the mean gives a refractive index of 2.561, and the birefringence is 0.013.", "Born charges in e, as means over directions, with their range over an element's sites: Cu +0.86 to +0.88, Ga +2.67, Al +2.52 to +2.58, Se −1.75 to −1.72.", "Where the gap without exact exchange is narrow or closed, as it is here, HSE06's electronic permittivity can be far off."]}, "run_times": {"this_property": ["HSE06 single point (24 atoms, 18 k-points): 85 s on 16 vCPUs (AMD EPYC).", "HSE06 DFPT permittivity and Born charges with their ground state (24 atoms, 18 k-points): 35 min on 32 vCPUs (Intel Xeon).", "r²SCAN DFPT permittivity and Born charges with their ground state (24 atoms, 18 k-points): 7.8 min on 16 vCPUs (AMD EPYC).", "r²SCAN DFPT permittivity and Born charges with their ground state (24 atoms, 45 k-points, 192-point k-mesh for the density and further k-points of its own for the field's response): 13 min on 16 vCPUs (AMD EPYC).", "Together these used 25 vCPU-hours."]}}